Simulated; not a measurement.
{"formula": "MgZr5In4", "space_group": "P4/mmm", "property": "plasma frequency and Fermi velocity", "method": {"name": "r²SCAN", "program": "The DFT code and BoltzTraP2 26.3.1", "known_error": "In our tests on 28 metals, its plasma frequencies missed the measured ones by 13% in the median and were mostly too high, most of all in the magnets Fe and FeSn, at 1.7 and 2.6 times the measured."}, "notes": ["BoltzTraP2 interpolated the bands from 264 irreducible k-points. The sums over the Fermi surface are at 300 K, without spin–orbit coupling. The plasma frequency is Drude's, unscreened. All electrons are taken to have one mean free path λ, which isn't calculated. Correlations that make electrons heavier are left out.", "These are the figures of the magnetic order that is given, and can change much with that order."], "caution": "The crystal's structure or ground state is in some doubt; see the notes after the results.", "values": {"plasma_frequency_eV": 4.11, "rms_fermi_velocity_1e5_m_per_s": 4.65, "resistivity_times_mean_free_path_1e-16_ohm_m2": 14.6, "lowest_plasma_frequency_eV": 2.41, "highest_plasma_frequency_eV": 4.73, "resistivity_times_mean_free_path_along_best_axis_1e-16_ohm_m2": 11.2, "resistivity_times_mean_free_path_along_worst_axis_1e-16_ohm_m2": 38.0}, "structure": {"cell": {"a": 3.136, "c": 22.447}, "sites": [["Mg", "1a", 0, 0, 0], ["Zr", "1d", 0.5, 0.5, 0.5], ["Zr", "2h", 0.5, 0.5, 0.1045], ["Zr", "2h", 0.5, 0.5, 0.3009], ["In", "2g", 0, 0, 0.2022], ["In", "2g", 0, 0, 0.4005]], "relaxed_in": "r²SCAN", "starting_structure": "a calculated one from the Alexandria database"}, "ground_state": {"method": "r²SCAN", "program": "dft", "energy_above_hull_meV_per_atom": 49, "magnetic_order": "ferromagnetic", "kind_of_order_is_decided_in_this_method": false}, "notes_on_the_results": {"notes": ["The plasma frequency is 4.73 eV in the ab plane and 2.41 along c, with a root mean square of 4.11.", "The resistivity times λ is 11.2 × 10⁻¹⁶ Ω m² in the ab plane and 38.0 along c, with a harmonic mean of 14.6.", "The mean plasma frequency is 2.96 eV for the majority spin and 2.85 eV for the minority spin, which add in squares. In these sums the two spins have 0.31 and 0.35 states per eV and atom, with root-mean-square velocities of 4.92 and 4.40 × 10⁵ m/s. With one relaxation time, the current's spin polarisation is 4%, in favour of the majority spin.", "The remaining notes are on the crystal's structure and ground state.", "The magnetic order is undecided, since the lowest states are too close to rank with confidence. DFT often gives a metal weak moments that the real one lacks, so this one's may not be real."]}, "run_times": {"this_property": ["r²SCAN single point with band energies, 5 runs (10 atoms, 484 k-points, spin-polarised): from 20 s (bands at 63 k-points) to 43 s (bands at 320 k-points) on 16 vCPUs (AMD EPYC), summing to 2.7 min.", "BoltzTraP2, band interpolation and Boltzmann transport, 3 runs (10 atoms): from 6 s (18 bands, 63 irreducible k-points) to 10 s (20 bands, 264 irreducible k-points) on 4 vCPUs (AMD EPYC), summing to 23 s.", "Together these used 44 vCPU-minutes."]}}